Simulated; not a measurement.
{"formula": "WC", "space_group": "P-6m2", "property": "sound speeds, the Debye temperature, and rough estimates of the thermal conductivity", "method": {"name": "Christoffel's equation for sound, starting from the crystal as relaxed in r²SCAN+rVV10", "program": "dft", "run_in": "r²SCAN+rVV10", "by_quantity": ["Debye temperature, longitudinal speed of sound, transverse speed of sound: r²SCAN+rVV10, from the elastic constants"], "in_general": "The elastic constants, from strained cells in the ground state's own method, give the speeds and the Debye temperature. Cahill's model gives the conductivity of a glass, and Slack's formula a rough one for the crystal, with no scattering calculated and the anharmonicity guessed from Poisson's ratio. In our test on 51 measured crystals, with r²SCAN's elastic constants, Slack's was typically off by a factor of 2.6, either way. The ground state's own program gives the stresses. Our own scripts fit the elastic constants to them, and apply the published formulas."}, "structure": {"cell": {"a": 2.907, "c": 2.833}, "sites": [["W", "1a", 0, 0, 0], ["C", "1d", "1/3", "2/3", 0.5]], "relaxed_in": "r²SCAN+rVV10", "starting_structure": "a measured one from the Crystallography Open Database"}, "values": {"longitudinal_sound_speed_of_a_polycrystal_in_km/s": 7.2, "shear_sound_speed_of_a_polycrystal_in_km/s": 4.38, "Debye_mean_of_the_sound_speeds_in_km/s": 4.82, "highest_sound_speed_in_any_direction_in_km/s": 8.02, "lowest_sound_speed_in_any_direction_in_km/s": 4.0, "acoustic_impedance_of_a_polycrystal_in_MRayl": 112.9, "Debye_temperature_from_the_elastic_constants_in_K": 659, "least_lattice_thermal_conductivity_at_300_K_by_Cahill's_model_in_W/(m_K)": 1.44, "lattice_thermal_conductivity_at_300_K_by_Slack's_formula_in_W/(m_K)": null}, "notes_on_the_results": {"notes": ["Sound, from the elastic constants by the DFT code's r²SCAN+rVV10: in a polycrystal 7.20 km/s lengthwise and 4.38 in shear, from a bulk modulus of 411 GPa, a shear modulus of 301 GPa and a density of 15.69 g/cm³. Its acoustic impedance is 112.9 MRayl.", "The three waves' speeds in km/s are 6.90, 4.53 and 4.00 along a; 8.02, 4.53 and 4.53 along c. Over all directions they range from 4.00 to 8.02.", "Debye temperature: 659 K, from a mean speed of 4.82 km/s, which is over the single crystal's directions and weights the slowest waves most.", "Cahill's model gives 1.44 W/(m K) at 300 K for the conductivity that its lattice would have as a glass, which is roughly the least that it could have.", "In r²SCAN+rVV10 it is a metal, whose electrons carry and scatter heat, so Slack's estimate is left out."]}, "run_times": {"this_calculation": ["r²SCAN+rVV10 relaxation in a fixed cell for the elastic constants, 4 runs (2 atoms, 22,736 k-points): from 16 s (1 step) to 2.4 min (4 steps) on 16 vCPUs (Intel Xeon), summing to 4.8 min."]}}